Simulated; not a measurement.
{"formula": "Pd3Te", "space_group": "Fm-3m", "property": "electron–phonon coupling and superconductivity", "method": {"name": "An attempt at harmonic phonons and their coupling to the electrons by linear response in r²SCAN, without spin–orbit coupling", "program": "dft", "known_error": "In our tests, several metals that have been made had an imaginary phonon in PBEsol, and of the 48 that didn't, three had one in r²SCAN."}, "caution": "The crystal's structure or ground state is in some doubt; see the notes after the results.", "values": {"electron_phonon_coupling_lambda": null, "superconducting_temperature_K": null}, "structure": {"cell": {"a": 6.456}, "sites": [["Pd", "4a", 0, 0, 0], ["Pd", "8c", 0.25, 0.25, 0.25], ["Te", "4b", 0.5, 0.5, 0.5]], "relaxed_in": "r²SCAN", "starting_structure": "a calculated one from the Alexandria database"}, "ground_state": {"method": "r²SCAN", "program": "dft", "energy_above_hull_meV_per_atom": 60, "magnetic_order": "none"}, "notes_on_the_results": {"notes": ["No value is given. In r²SCAN it has an imaginary harmonic phonon, of 4.2i meV at q = (0.67, 0.67, 0) in the reciprocal axes of the cell that is given. The crystal may distort, or be held by its atoms' own motion, or the functional may be wrong. A mode this small can also come from too few k-points. In that phonon, Pd has 82% of the atoms' mean square displacement and Te 18%. Of the mean square motion between Pd and its nearest neighbours (Pd and Te), nearly all is across the bonds.", "The remaining notes are on the crystal's structure and ground state.", "Another structure of this formula, one from Alexandria in space group I-4, lies 24 meV per atom below the crystal."]}, "run_times": {"this_property": ["r²SCAN single point (4 atoms, 5×5×5 k-mesh): 5 s on 4 vCPUs (Intel Xeon).", "r²SCAN relaxation, 2 runs (4 atoms, 2 steps): 6 s (8×8×8 k-mesh) and 11 s (15×15×15 k-mesh) on 4 vCPUs (Intel Xeon).", "r²SCAN DFPT electron–phonon coupling with its ground state, Boltzmann resistivity and Eliashberg equations, stopped early after an imaginary phonon (4 atoms, 9×9×9 k-mesh, 3×3×3 q-mesh): 41 s on 16 vCPUs (AMD EPYC).", "Together these used 12 vCPU-minutes."]}}